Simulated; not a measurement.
{"formula": "FeOsTe4", "space_group": "P2/m", "property": "Bader charges", "method": {"name": "r²SCAN, with Bader's analysis of the density", "program": "our DFT code", "known_error": "In our tests on over 100 crystals, our DFT code's and VASP's mean charges of an element differed by 0.01 e in the median, and by about 0.3 e at most, in perchlorates, where our DFT code's match a calculation with all the electrons."}, "notes": ["Sites are numbered by element in the order of the structure's list, and are given only where an element's atoms differ by 0.05 e or more.", "A Bader charge is not an oxidation state: in a salt it's usually smaller, and in an alloy it also counts how the atoms share the space.", "Our own script averages the atoms' charges, and gives any maximum of the density on a bond between two like atoms of a non-metal or metalloid to those atoms.", "The values leave out spin–orbit coupling."], "caution": "The crystal's structure or ground state is in some doubt; see the notes after the results.", "values": {"mean_charges_e": {"Fe": 0.28, "Os": -0.18, "Te": -0.03}, "charges_of_unlike_sites_e": {"Te1": 0.02, "Te2": -0.07}, "mean_basin_volumes_Å3": {"Fe": 12.4, "Os": 19.4, "Te": 25.5}}, "structure": {"cell": {"a": 5.296, "b": 3.983, "c": 6.346, "beta": 89.8}, "sites": [["Fe", "1a", 0, 0, 0], ["Os", "1h", 0.5, 0.5, 0.5], ["Te", "2m", 0.2177, 0, 0.6396], ["Te", "2n", 0.2722, 0.5, 0.1306]], "relaxed_in": "r²SCAN", "starting_structure": "a calculated one from the Open Quantum Materials Database"}, "ground_state": {"method": "r²SCAN", "program": "our DFT code", "energy_above_hull_meV_per_atom": 23, "magnetic_order": "none"}, "notes_on_the_results": {"notes": ["The remaining notes are on the crystal's structure and ground state.", "Without spin–orbit coupling, a narrow gap in r²SCAN of a compound of Sb, Te, Hg or Tl can be too wide as well as too narrow."]}, "run_times": {"this_property": ["Our DFT code, r²SCAN single point with Bader charges (6 atoms, 280 k-points): 29 s on 4 vCPUs (Intel Xeon)."]}}